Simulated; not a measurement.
{"formula": "La3Al2Si3", "space_group": "Cmcm", "property": "relaxed structure and formation energy", "method": {"name": "r²SCAN", "program": "dft", "known_error": "On alloys and other crystals with few anions or none in our tests, it missed measured formation enthalpies by 0.05 eV per atom and volumes by 1.5% on average. Its competing phases and elements may have used any of our builds. Put on one zero, their energies agreed within 0.13 meV per atom in nine of ten, but about one magnetic run in fifty ended in another state."}, "notes": ["A learned potential took the relaxation's first steps, and DFT finished it. No distortion of lower symmetry was looked for, except any that an order of spins or orbitals brings, so the crystal may be unstable against one.", "The hull is built from a list of measured and predicted phases of these elements, in the same method. Most of those were relaxed by a learned potential and then loosely by DFT, which in a few left the potential's cell as it was.", "The states at the Fermi level are averaged over about 0.1 eV.", "A label such as La1 counts that element's sites, in the structure's order.", "The formation energy is relative to double hcp La, fcc Al and diamond Si.", "Our list of phases has no other structure of this formula, so none was compared."], "caution": "Some of these results are doubtful; see the notes after them.", "values": {"formation_energy_eV_per_atom": -0.672, "energy_above_hull_meV_per_atom": 89, "cohesive_energy_eV_per_atom": 4.79, "band_gap_eV": 0.0, "states_at_fermi_level_per_eV_per_atom": 0.42, "unenhanced_sommerfeld_coefficient_mJ_per_K2_per_mol_of_atoms": 0.99, "density_g_per_cm3": 4.77, "volume_Å3_per_atom": 24.14, "magnetic_order": "ferromagnetic", "kind_of_order_is_decided_in_this_method": false, "net_moment_μB_per_formula_unit": 0.52, "dimensions_of_bonding": 3, "is_polar": false, "nearest_neighbours_Å": {"Si–Si": 2.35, "Al–Si": 2.49, "La–Si": 3.08, "La–Al": 3.16}, "neighbours": {"La1": "5 Si (2 at 3.08, 1 at 3.21 and 2 at 3.31 Å), 4 Al at 3.16 Å and 4 La at 3.97 Å", "La2": "4 Al (2 at 3.26, 1 at 3.33 and 1 at 3.34 Å), 7 Si at 3.26 to 3.43 Å and 2 La at 3.97 Å", "Al": "3 Si (2 at 2.49 and 1 at 2.52 Å) and 6 La at 3.16 to 3.34 Å", "Si1": "2 Al at 2.52 Å (110° apart) and 7 La (1 at 3.21, 2 at 3.31 and 4 at 3.43 Å)", "Si2": "1 Si at 2.35 Å, 2 Al at 2.49 Å and 6 La at 3.08 to 3.35 Å"}, "lowest_mixture_of_other_formulas": [{"formula": "LaAlSi", "space_group": "I4_1md", "share_of_atoms": 0.75, "formation_energy_eV_per_atom": -0.745, "structure_is_from": "the Materials Project"}, {"formula": "LaSi", "space_group": "Cmcm", "share_of_atoms": 0.25, "formation_energy_eV_per_atom": -0.809, "structure_is_from": "the Materials Project"}], "energy_above_that_mixture_meV_per_atom": 89}, "structure": {"cell": {"a": 4.267, "b": 11.472, "c": 15.777}, "sites": [["La", "4c", 0, 0.0425, 0.25], ["La", "8f", 0, 0.3481, 0.0917], ["Al", "8f", 0, 0.3632, 0.6192], ["Si", "4c", 0, 0.7627, 0.25], ["Si", "8f", 0, 0.0681, 0.0556]], "relaxed_in": "r²SCAN", "before_relaxation": {"source": "a calculated one from the Alexandria database", "space_group": "Cmcm", "cell": {"a": 4.262, "b": 11.425, "c": 15.735}, "sites": [["La", "4c", 0, 0.0444, 0.25], ["La", "8f", 0, 0.3496, 0.0916], ["Al", "8f", 0, 0.361, 0.6193], ["Si", "4c", 0, 0.7675, 0.25], ["Si", "8f", 0, 0.0697, 0.0551]]}}, "notes_on_the_results": {"notes": ["The magnetic order is undecided, since a rougher run with opposed spins, which are slight within the atomic spheres, ended near or below parallel spins and wasn't followed up. DFT often gives a metal weak moments that the real one lacks, so this one's may not be real."]}, "run_times": {"relaxation_and_ground_state": ["The learned potential PET-MAD, first guess at the structure, which DFT may not use (16 atoms): 14 s on 4 vCPUs (AMD EPYC).", "r²SCAN single point, 2 runs (16 atoms): 19 s (96 k-points, light settings) and 26 s (24 k-points, spin-polarised) on 4 vCPUs.", "r²SCAN single point, 10 runs: from 12 s (16 atoms, 288 k-points) to 39 s (32 atoms, 48 k-points, spin-polarised, light settings) on 16 vCPUs, summing to 4.3 min.", "r²SCAN relaxation, 2 runs (16 atoms, 120 k-points, 5 steps): 18 s and 1.8 min (spin-polarised) on 16 vCPUs.", "r²SCAN single point with band energies (16 atoms, 288 k-points, bands at 130 k-points, spin-polarised): 56 s on 16 vCPUs (AMD EPYC).", "Together these used 2.0 vCPU-hours."]}}